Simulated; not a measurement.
{"formula": "BaTaSbS6", "space_group": "P312", "property": "band gap", "method": {"name": "HSE06, without phonons or spin–orbit coupling, but for the values that name the coupling", "program": "dft", "known_error": "In our tests on 27 semiconductors to which it gave under 1 eV, HSE06 missed the measured gap by 0.2 eV on average."}, "notes": ["HSE06's band edges were sought on its k-mesh, at points where the ground state's bands lie at or near their edges, and where its own levels pointed to a narrower gap. So a place that symmetry doesn't fix is usually taken from those bands, and is only rough.", "The change that spin–orbit coupling makes to the gap is from HSE06 made self-consistent with it.", "Coordinates of k are in the reciprocal axes of the conventional cell."], "values": {"band_gap_eV": 0.94, "gap_type": "indirect", "valence_top_at": "near k = (0, 0, 0.39)", "conduction_bottom_at": "Γ", "least_direct_gap_eV": 1.04, "least_direct_gap_at": "near k = (0, 0, 0.06)", "band_gap_with_spin_orbit_eV": 0.89, "least_direct_gap_with_spin_orbit_eV": 0.99}, "structure": {"cell": {"a": 6.476, "c": 6.702}, "sites": [["Ba", "1a", 0, 0, 0], ["Ta", "1d", "1/3", "2/3", 0.5], ["Sb", "1f", "2/3", "1/3", 0.5], ["S", "6l", 0.0081, 0.3941, 0.7165]], "relaxed_in": "r²SCAN+rVV10", "starting_structure": "a calculated one from the Alexandria database"}, "ground_state": {"method": "r²SCAN+rVV10", "program": "dft", "energy_above_hull_meV_per_atom": 97, "band_gap_eV": 0.5, "band_gap_with_spin_orbit_eV": 0.46, "magnetic_order": "none"}, "run_times": {"this_property": ["HSE06 single point with band energies, 2 runs (9 atoms): 15 s (3×3×3 k-mesh, bands at 2 k-points) and 29 s (81 k-points, bands at 5 k-points) on 16 vCPUs (AMD EPYC).", "HSE06 single point (9 atoms, 81 k-points): 15 s on 16 vCPUs (AMD EPYC).", "HSE06+SOC single point with band energies (9 atoms, 3×3×3 k-mesh, bands at 2 k-points): 74 s on 16 vCPUs (AMD EPYC).", "Together these used 35 vCPU-minutes."]}}